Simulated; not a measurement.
{"formula": "MgSnF4", "space_group": "P-1", "property": "orbital make-up of the electronic states", "method": {"name": "r²SCAN, with Löwdin's projections of the states", "program": "our DFT code", "known_error": "In our tests on 61 crystals, our DFT code and VASP agreed within 0.05 eV on a centre and 1 point on a share nine times in ten, but another choice of orbitals often changes a share by 10 to 60% of itself, and typically moves a centre by 0.1 eV, or by 0.3 for an early metal's d and 0.7 for a metal's p."}, "notes": ["Our DFT code projects the states on free atoms' orbitals, made orthogonal by Löwdin's method, and our own script averages over energy, so counts and shares are approximate.", "A shell's centre is the mean energy of the middle 80% of its filled states, over all its element's atoms, and its marks are the means around their 10% and 90% points. Its count includes its share of the bonds, so a formally empty shell has one too.", "What a shell has below the lowest energy that is counted, as in the 2s bands of N, O and F, is left out, so its count can be short.", "Energies are from the valence-band top, and states are counted down to −12 eV, or −17 for Sn 5s. A shell may have gaps between its marks, so its centre is a mean and needn't be a level. Weight in a distant band can pull a mark far out, and the centre too.", "The shares of the highest filled and the lowest empty state are means over any states that are degenerate with them. Those within 0.3 eV can differ, since a flatter band nearby can outweigh that state.", "The rest of the states lies in shells that aren't named, such as most elements' outer s, or in no orbital, as between the atoms. Most metals' empty p shells aren't projected on, so their neighbours' counts and shares take in part of that weight.", "These states are calculated without spin–orbit coupling, which would split Sn 5p.", "The remaining notes are on the crystal's structure and ground state.", "The gap of a halide in r²SCAN is typically 25 to 35% too narrow, by our tests."], "caution": "The crystal's structure or ground state is in some doubt; see the notes after the results.", "structure": {"cell": {"a": 4.967, "b": 5.423, "c": 6.6, "alpha": 73.39, "beta": 71.06, "gamma": 89.87}, "sites": [["Mg", "1a", 0, 0, 0], ["Mg", "1e", 0.5, 0.5, 0], ["Sn", "2i", 0.231, 0.7337, 0.5722], ["F", "2i", 0.0183, 0.9669, 0.3066], ["F", "2i", 0.1864, 0.4475, 0.298], ["F", "2i", 0.2425, 0.3382, 0.8856], ["F", "2i", 0.3367, 0.8193, 0.8846]], "relaxed_in": "r²SCAN", "starting_structure": "a calculated one from the Alexandria database"}, "values": {"filled_shells": {"Sn 5s": {"electrons_per_atom": 1.7, "centre_eV": -3.4, "lower_mark_eV": -7.4, "upper_mark_eV": -0.3}, "Sn 5p": {"electrons_per_atom": 0.9, "centre_eV": -3.96, "lower_mark_eV": -5.8, "upper_mark_eV": -0.7}, "F 2p": {"electrons_per_atom": 5.7, "centre_eV": -4.05, "lower_mark_eV": -5.8, "upper_mark_eV": -2.8}}, "shares_within_0.3_eV_of_the_valence_band_top_percent": {"Sn 5s": 58, "F 2p": 30, "Sn 5p": 10, "the rest": 2}, "shares_within_0.3_eV_of_the_conduction_band_bottom_percent": {"Sn 5p": 76, "F 2p": 12, "Sn 5s": 2, "the rest": 10}, "shares_of_the_highest_filled_state_percent": {"Sn 5s": 60, "F 2p": 29, "Sn 5p": 10, "the rest": 1}, "shares_of_the_lowest_empty_state_percent": {"Sn 5p": 76, "F 2p": 12, "Sn 5s": 2, "the rest": 11}}, "ground_state": {"method": "r²SCAN", "program": "our DFT code", "energy_above_hull_meV_per_atom": 25, "magnetic_order": "none"}, "notes_on_the_results": {"notes": ["The remaining notes are on the crystal's structure and ground state.", "Learned potentials relaxed some other structures of this formula and put them higher, and DFT didn't calculate them, so one may still be lower."]}, "run_times": {"this_property": ["Our DFT code, r²SCAN single point with density of states (12 atoms, 150 k-points, 1,320-point k-mesh for the density of states): 29 s on 16 vCPUs (AMD EPYC)."]}}